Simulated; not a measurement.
{"material": "amorphous SiO₂/largely crystalline HfO₂ with an oxide layer of 50% Ta and 50% Zr, at 10.9×10¹⁴ cations/cm²", "family": "thinner and thicker dipole layers between amorphous silica and largely crystalline hafnia", "design": {"dopant": "Ta", "codopant": "Zr", "share": 50, "cations": 12}, "added_cations_1e14_per_cm2": {"Ta": 5.44, "Zr": 5.44}, "method": "Learned potentials made this structure. NEP89 quenched the two films, and PET-MAD relaxed them, and then, with every mass set to 25 u, melted the middle of the stack at 5000 K, held it at 3200 K for 4.5 ps, cooled it to 1400 K in 9 ps and then to 100 K, and relaxed it. r²SCAN at 500 eV (PAW, Γ point, dipole correction) then relaxed it for up to 12 steps, towards 0.12 eV/Å. Atoms tagged 0 stayed where the potentials put them, and those tagged 2 moved as one body. The undoped stacks' and crystalline oxides' values were calculated beforehand in the DFT code, with the same PAW files. A threshold shift is the vacuum step of a blank, which is the same stack with a layer of HfO₂, less this stack's. The blank's layer has as many cations as this one. What HSE06 adds to the blank is taken from a blank with eight. No cell was tested for whether bonds still join the silica to the hafnia.", "check_against_measurements": "At this dose the method failed its check. With La, Al and Y, mean shifts from the blank were 0.37 V off, where predicting no shift gives 0.29, though the three came out in the measured order. From the stack with no layer, which wasn't the check's zero, they were 0.20 V off. The measured values were interpolated or scaled from other doses, and the other elements and quantities are unchecked at this one. Measured with Ta alone, in other stacks: about +0.1 V from a cap of unknown dose (Sato et al., VLSI Symposium 2008). No measured shift was compared for Zr.", "limits": "There is no silicon channel, gate metal or fixed charge, and the layer was put at the interface by hand. The potentials have no explicit long-range electrostatics. PET-MAD's energies favour large dipoles more than r²SCAN's do, so it probably exaggerates differences between layers. The slab's free faces can set its gap. The melt's height is fixed by an assumed volume for each oxide, which the added thickness mostly repeats.", "note": "This is one small glass. Its step scatters from glass to glass by 0.6 to 1.2 V, depending on the layer, so only the mean of many is a prediction. A state's shares are as the DFT code divides it among the atoms, and another division would give other shares.", "zero_of_the_shifts": "The blank only adds HfO₂ to HfO₂, which should shift nothing, yet its vacuum step lies 0.41 ± 0.05 V from that of the stack with no layer, for an unknown cause. So the zero of these shifts is unsure by about that much, and those from the blank were mostly more negative than the measured ones. This layer's mean shift is negative from the blank and positive from the stack with no layer, so the calculation doesn't show which way it moves a threshold.", "threshold_shift_of_all_cells_V": {"mean": -0.177, "standard_error": 0.065, "cells": 128, "mean_from_the_stack_with_no_layer": 0.232}, "r2SCAN": {"vacuum_step_hafnia_less_silica_eV": -1.444, "slab_gap_eV": 3.399, "highest_filled_state_shares": {"O": 0.95, "Si": 0.0, "Hf": 0.04, "Zr": 0.0, "Ta": 0.0}, "lowest_empty_state_shares": {"O": 0.4, "Si": 0.0, "Hf": 0.06, "Zr": 0.08, "Ta": 0.45}, "threshold_shift_V": -0.334, "largest_force_left_eV_per_angstrom": 0.173, "dopants": {"Ta": {"effective_coordination_number": 5.22, "oxygen_bond_angstrom": 1.955, "share_of_its_oxygens_on_Si": 0.27, "share_of_its_oxygens_on_Hf": 0.43}, "Zr": {"effective_coordination_number": 5.38, "oxygen_bond_angstrom": 2.088, "share_of_its_oxygens_on_Si": 0.29, "share_of_its_oxygens_on_Hf": 0.43}}, "Si_O_Si_bridges": 40, "oxygens_on_one_Si": 16, "O_O_bonds": 0}, "structure_from_the_learned_potentials": {"cell_angstrom": [10.5, 10.5, 31.0], "elements": "O O O Si O O Si Si O O O O O O Si O O Si Si O O O Si O O Si Si Si Si O O O Si Si O O O O O O O O O Si O Si O O O O O O Si Si Si O Si O Si O Si O O Si O Si Si O O O O O O O Hf O O O Hf O O O Hf O O O O Hf Hf Hf O Hf Hf Hf O Hf Hf O Hf O Hf Hf O O O Hf Hf O O O O O Hf O O O Hf O O O Hf Hf O Hf O Hf Hf O O O O O O O O O Hf O O O O O O O Zr O Ta O Ta O O O Ta O O O O O Zr O O O O O O O Zr O Ta O O O Ta O O O O O Zr Zr Ta Zr O", "tags": "001010111011001110000110000011110101011110001100110011000111111100001100212122211211121222112121112111212212211112122212222121111112221122221212111111111111111111111111111111111111111", "positions_angstrom": [[1.993, 1.491, 8.879], [4.124, 2.274, 7.482], [2.618, 5.961, 10.655], [9.264, 4.665, 5.958], [8.989, 9.431, 10.361], [5.684, 2.677, 5.45], [5.16, 8.938, 9.109], [2.522, 4.338, 10.918], [8.047, 1.312, 10.143], [8.797, 4.752, 7.512], [2.494, 0.075, 17.447], [0.283, 5.772, 9.567], [2.145, 7.383, 7.942], [10.11, 0.345, 8.634], [6.579, 3.859, 13.36], [0.604, 9.807, 12.142], [3.388, 1.44, 15.328], [0.971, 0.713, 7.871], [4.201, 2.12, 5.876], [4.209, 0.537, 5.514], [8.827, 8.846, 5.967], [9.655, 7.705, 12.147], [8.637, 0.06, 9.246], [0.707, 1.694, 6.589], [6.186, 9.282, 5.947], [2.077, 8.446, 6.709], [9.853, 7.606, 6.277], [4.667, 9.713, 6.335], [3.782, 0.822, 16.738], [3.838, 7.387, 12.47], [6.691, 2.721, 12.19], [6.588, 4.801, 8.808], [0.854, 7.152, 8.907], [7.859, 1.646, 11.751], [7.365, 2.613, 7.581], [5.323, 3.536, 14.43], [4.688, 10.034, 7.923], [3.896, 8.317, 9.967], [7.748, 6.539, 10.336], [0.862, 8.273, 10.084], [2.857, 9.14, 14.16], [10.065, 7.369, 7.903], [2.804, 2.816, 5.303], [7.881, 3.848, 8.499], [6.08, 9.734, 10.201], [4.241, 8.631, 13.417], [1.689, 9.894, 7.314], [1.978, 3.761, 7.58], [9.179, 2.166, 12.537], [3.37, 3.54, 9.778], [3.549, 8.567, 6.034], [7.71, 10.076, 7.97], [3.868, 6.969, 10.9], [10.097, 4.643, 10.52], [2.926, 2.761, 8.449], [8.186, 3.61, 5.284], [1.425, 3.113, 6.195], [5.986, 7.594, 8.584], [6.341, 9.59, 11.808], [6.879, 8.144, 12.239], [6.402, 6.267, 9.504], [1.238, 3.616, 14.557], [5.273, 8.305, 14.599], [10.25, 8.779, 11.147], [9.304, 6.249, 5.541], [7.235, 2.443, 5.959], [7.643, 9.903, 6.36], [7.726, 0.898, 5.668], [8.945, 3.728, 9.752], [0.968, 3.825, 10.949], [0.268, 4.088, 5.624], [0.856, 7.983, 5.726], [8.333, 4.789, 25.663], [7.304, 3.366, 19.808], [1.789, 3.036, 25.287], [4.144, 10.156, 19.777], [8.331, 1.289, 25.659], [0.318, 10.037, 23.902], [9.704, 8.286, 24.188], [1.826, 2.629, 20.15], [2.353, 1.366, 13.019], [0.316, 3.038, 23.9], [5.379, 7.037, 18.425], [6.924, 6.375, 19.753], [9.683, 4.465, 21.695], [3.04, 10.044, 23.704], [4.254, 8.299, 22.115], [1.79, 10.037, 25.289], [1.79, 6.535, 25.283], [7.04, 6.536, 25.291], [0.728, 9.482, 15.495], [3.24, 3.1, 21.522], [4.456, 8.289, 24.186], [3.2, 9.903, 21.454], [3.084, 8.289, 25.655], [8.098, 6.675, 21.387], [0.461, 4.161, 20.057], [1.277, 6.543, 16.465], [7.037, 3.036, 25.288], [9.579, 8.334, 22.091], [8.264, 3.09, 21.55], [5.114, 3.701, 16.737], [0.641, 1.288, 25.715], [6.678, 0.513, 20.799], [3.084, 4.786, 25.654], [9.704, 1.287, 24.188], [2.061, 8.388, 16.82], [5.893, 8.29, 25.716], [5.566, 3.036, 23.898], [4.472, 2.021, 17.651], [9.06, 9.848, 20.08], [9.905, 2.41, 19.492], [5.844, 0.224, 18.94], [3.042, 6.538, 23.7], [1.858, 8.118, 21.361], [5.568, 6.538, 23.901], [4.451, 1.286, 24.188], [0.643, 4.79, 25.713], [7.109, 4.859, 21.868], [8.292, 10.037, 23.704], [7.039, 10.037, 25.288], [9.702, 4.787, 24.188], [8.334, 8.287, 25.661], [5.7, 4.721, 20.357], [0.643, 8.284, 25.714], [3.118, 6.574, 21.612], [0.208, 8.729, 20.41], [0.926, 8.137, 18.477], [1.902, 4.934, 21.283], [3.837, 1.243, 22.098], [7.261, 1.302, 18.014], [8.29, 6.537, 23.705], [0.318, 6.536, 23.894], [5.892, 4.787, 25.712], [9.068, 1.269, 22.082], [1.41, 10.436, 20.361], [4.455, 4.787, 24.183], [5.89, 1.286, 25.714], [3.037, 3.032, 23.7], [3.083, 1.288, 25.663], [4.368, 4.821, 22.081], [8.288, 3.04, 23.704], [9.406, 4.817, 18.691], [5.57, 10.038, 23.895], [6.345, 8.814, 16.139], [3.858, 7.828, 17.309], [8.057, 6.584, 12.273], [7.09, 8.351, 21.668], [1.413, 4.395, 16.46], [3.222, 4.029, 12.341], [8.122, 9.695, 15.705], [1.306, 2.742, 17.305], [1.468, 10.416, 13.654], [4.664, 3.05, 20.236], [8.252, 6.695, 14.241], [7.352, 0.224, 12.362], [7.121, 4.001, 16.815], [9.385, 5.106, 11.911], [8.088, 5.682, 15.842], [9.118, 2.009, 16.07], [6.363, 8.879, 18.334], [6.59, 5.311, 12.697], [7.932, 3.911, 14.332], [9.969, 4.628, 16.064], [5.151, 6.09, 10.514], [5.097, 4.961, 18.199], [8.367, 2.874, 18.052], [4.877, 9.82, 12.519], [8.03, 10.016, 21.605], [0.042, 1.004, 14.411], [9.797, 6.899, 19.974], [9.058, 7.107, 16.984], [9.682, 0.141, 16.015], [6.458, 6.808, 16.624], [10.197, 0.166, 17.778], [3.288, 4.297, 15.91], [5.068, 10.327, 16.708], [1.355, 5.092, 18.412], [9.742, 2.981, 14.277], [3.183, 3.03, 14.009], [10.324, 6.436, 18.105], [1.124, 1.223, 18.8], [4.309, 6.434, 20.048]]}, "structure_after_r2SCAN": {"cell_angstrom": [10.5, 10.5, 31.0], "elements": "O O O Si O O Si Si O O O O O O Si O O Si Si O O O Si O O Si Si Si Si O O O Si Si O O O O O O O O O Si O Si O O O O O O Si Si Si O Si O Si O Si O O Si O Si Si O O O O O O O Hf O O O Hf O O O Hf O O O O Hf Hf Hf O Hf Hf Hf O Hf Hf O Hf O Hf Hf O O O Hf Hf O O O O O Hf O O O Hf O O O Hf Hf O Hf O Hf Hf O O O O O O O O O Hf O O O O O O O Zr O Ta O Ta O O O Ta O O O O O Zr O O O O O O O Zr O Ta O O O Ta O O O O O Zr Zr Ta Zr O", "tags": "001010111011001110000110000011110101011110001100110011000111111100001100212122211211121222112121112111212212211112122212222121111112221122221212111111111111111111111111111111111111111", "positions_angstrom": [[1.993, 1.491, 8.879], [4.124, 2.274, 7.482], [2.571, 5.956, 10.446], [9.264, 4.665, 5.958], [9.057, 9.494, 10.437], [5.684, 2.677, 5.45], [5.144, 8.943, 9.089], [2.51, 4.363, 10.839], [7.961, 1.271, 10.018], [8.797, 4.752, 7.512], [2.621, -0.188, 17.129], [0.216, 5.793, 9.572], [2.145, 7.383, 7.942], [10.11, 0.345, 8.634], [6.622, 3.861, 13.128], [0.795, 9.682, 12.189], [3.244, 1.011, 14.913], [0.971, 0.713, 7.871], [4.201, 2.12, 5.876], [4.209, 0.537, 5.514], [8.827, 8.846, 5.967], [9.679, 7.684, 12.136], [8.656, 0.024, 9.232], [0.707, 1.694, 6.589], [6.186, 9.282, 5.947], [2.077, 8.446, 6.709], [9.853, 7.606, 6.277], [4.667, 9.713, 6.335], [3.903, 0.45, 16.285], [3.67, 7.312, 12.333], [6.711, 2.812, 11.895], [6.598, 4.822, 8.786], [0.854, 7.152, 8.907], [7.797, 1.63, 11.596], [7.365, 2.613, 7.581], [5.429, 3.361, 14.19], [4.688, 10.034, 7.923], [3.854, 8.321, 9.885], [7.727, 6.564, 10.339], [0.877, 8.273, 10.071], [2.898, 8.871, 14.27], [10.065, 7.369, 7.903], [2.804, 2.816, 5.303], [7.881, 3.848, 8.499], [5.99, 9.749, 10.22], [4.216, 8.382, 13.391], [1.689, 9.894, 7.314], [1.978, 3.761, 7.58], [9.175, 2.053, 12.314], [3.39, 3.524, 9.769], [3.549, 8.567, 6.034], [7.71, 10.076, 7.97], [3.806, 6.955, 10.766], [10.075, 4.652, 10.52], [2.926, 2.761, 8.449], [8.186, 3.61, 5.284], [1.425, 3.113, 6.195], [6.008, 7.625, 8.573], [6.249, 9.608, 11.815], [6.916, 8.21, 12.209], [6.398, 6.283, 9.476], [1.402, 3.467, 14.234], [5.27, 7.795, 14.412], [10.326, 8.788, 11.185], [9.304, 6.249, 5.541], [7.235, 2.443, 5.959], [7.643, 9.903, 6.36], [7.726, 0.898, 5.668], [8.932, 3.721, 9.76], [0.963, 3.839, 10.934], [0.268, 4.088, 5.624], [0.856, 7.983, 5.726], [8.468, 4.422, 25.23], [7.406, 3.02, 19.388], [1.924, 2.669, 24.854], [4.317, 9.752, 19.329], [8.466, 0.923, 25.226], [0.453, 9.67, 23.469], [9.839, 7.92, 23.755], [1.913, 2.393, 19.682], [2.525, 1.333, 12.605], [0.451, 2.672, 23.467], [5.482, 6.773, 18.107], [7.092, 6.046, 19.372], [9.795, 4.272, 21.337], [3.176, 9.677, 23.271], [4.398, 7.954, 21.693], [1.925, 9.67, 24.856], [1.925, 6.169, 24.85], [7.176, 6.17, 24.858], [0.758, 9.47, 15.304], [3.362, 2.754, 21.075], [4.591, 7.922, 23.752], [3.362, 9.546, 21.011], [3.219, 7.922, 25.222], [8.277, 6.261, 20.991], [0.564, 3.999, 19.668], [1.392, 6.34, 16.061], [7.172, 2.669, 24.855], [9.742, 7.981, 21.655], [8.497, 2.728, 21.065], [5.297, 3.415, 16.447], [0.776, 0.921, 25.282], [6.825, 0.108, 20.299], [3.219, 4.419, 25.22], [9.839, 0.92, 23.755], [2.218, 8.167, 16.376], [6.028, 7.924, 25.282], [5.701, 2.669, 23.464], [4.579, 1.67, 17.155], [9.2, 9.467, 19.625], [9.894, 2.283, 19.432], [5.984, -0.113, 18.456], [3.177, 6.172, 23.266], [2.039, 7.782, 20.869], [5.703, 6.172, 23.468], [4.586, 0.919, 23.755], [0.778, 4.423, 25.28], [7.26, 4.483, 21.452], [8.427, 9.67, 23.271], [7.174, 9.67, 24.854], [9.837, 4.421, 23.755], [8.469, 7.92, 25.228], [5.847, 4.37, 19.966], [0.778, 7.918, 25.281], [3.255, 6.23, 21.211], [0.361, 8.399, 19.99], [0.929, 7.998, 17.995], [2.032, 4.612, 20.906], [3.961, 0.895, 21.64], [7.318, 1.052, 17.535], [8.425, 6.17, 23.272], [0.453, 6.17, 23.46], [6.027, 4.42, 25.279], [9.178, 0.874, 21.67], [1.541, 10.14, 19.96], [4.59, 4.42, 23.75], [6.025, 0.92, 25.281], [3.172, 2.666, 23.267], [3.218, 0.922, 25.23], [4.498, 4.438, 21.66], [8.423, 2.674, 23.27], [9.564, 4.529, 18.159], [5.705, 9.671, 23.462], [6.645, 8.368, 15.676], [3.864, 7.516, 17.127], [8.052, 6.631, 12.258], [7.262, 7.963, 21.274], [1.545, 4.188, 16.131], [3.278, 4.154, 12.244], [8.243, 9.592, 15.316], [1.264, 2.566, 16.991], [1.759, 10.459, 13.586], [4.757, 2.714, 19.769], [8.017, 6.832, 14.24], [7.168, 0.323, 12.332], [7.284, 3.722, 16.555], [9.382, 5.088, 11.94], [8.158, 5.41, 15.629], [9.12, 1.964, 15.579], [6.544, 8.568, 17.817], [6.546, 5.355, 12.587], [8.0, 3.908, 14.04], [10.118, 4.537, 15.593], [5.121, 6.105, 10.449], [5.199, 4.676, 17.868], [8.569, 2.515, 17.724], [4.81, 9.68, 12.607], [8.166, 9.632, 21.162], [0.275, 1.024, 14.156], [10.095, 6.476, 19.597], [9.078, 6.92, 16.704], [9.736, 0.113, 15.653], [6.488, 6.406, 16.345], [10.095, 0.41, 17.469], [3.411, 3.949, 15.669], [5.165, 9.944, 16.176], [1.529, 4.922, 18.036], [9.862, 2.978, 13.918], [3.31, 2.885, 13.702], [10.472, 6.232, 17.655], [1.308, 0.94, 18.423], [4.492, 6.089, 19.714]]}, "run_times": ["melt and quench of 2 cells with the learned potential PET-MAD, 64 runs (183 atoms): 2,191 to 5,471 s each on 4 vCPUs (AMD EPYC, Intel Xeon).", "r²SCAN relaxation, 128 runs (183 atoms): 156 to 1,100 s each on 16 vCPUs (AMD EPYC, Intel Xeon).", "HSE06 single point, 4 runs (183 atoms): 549 to 808 s each on 16 vCPUs (AMD EPYC)."]}